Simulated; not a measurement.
{"formula": "Bi2Ge3O9", "space_group": "P6_3/m", "property": "the elastic constants, and the bulk, shear and Young's moduli", "method": {"name": "small strains, starting from the crystal as relaxed in r²SCAN", "program": "our DFT code", "run_in": "r²SCAN", "as_run": ["Our DFT code strained the relaxed crystal, in r²SCAN."], "in_general": "The cell is strained slightly along each independent direction, its atoms are relaxed, and the elastic constants are read from the stresses, in the ground state's own method and magnetic order. The moduli are Hill's means for a dense polycrystal at 0 K. They say how a perfect crystal gives at first, and nothing of when it yields or breaks. Our DFT code, VASP or ABINIT gives the forces and stresses, and our own scripts fit the constants to them. Outside our DFT code they also relax the atoms, and they correct VASP's stress for its cutoff."}, "notes": ["Our DFT code strained the relaxed crystal, in r²SCAN."], "values": {"bulk_modulus_in_GPa": 50, "shear_modulus_in_GPa": 35, "Young's_modulus_in_GPa": 85}, "structure": {"cell": {"a": 7.001, "c": 9.904}, "sites": [["Bi", "4f", "1/3", "2/3", 0.0265], ["Ge", "6h", 0.2915, 0.0745, 0.25], ["O", "6h", 0.0662, 0.7999, 0.25], ["O", "12i", 0.0787, 0.6507, 0.603]], "relaxed_in": "r²SCAN", "starting_structure": "a measured one from the Crystallography Open Database"}, "notes_on_the_results": {"notes": ["Elastic constants in GPa (atoms relaxed under strains of about 1%, x along a and y in the plane of a and b): C₁₁ = 109, C₁₂ = 16.4, C₁₃ = 30.3, C₃₃ = 77.3, C₄₄ = 30.1.", "A polycrystal, by Hill's mean: bulk modulus 49.8 GPa, shear modulus 34.9 GPa, Young's modulus 84.9 GPa, Poisson's ratio 0.22."]}, "run_times": {"this_calculation": ["Our DFT code, r²SCAN relaxation in a fixed cell for the elastic constants, 4 runs (28 atoms, 48 k-points): from 10 s (6 steps) to 47 s (5 steps) on 16 vCPUs, summing to 1.7 min.", "Our DFT code, r²SCAN relaxation in a fixed cell for the elastic constants (28 atoms, 48 k-points, 1 step): 22 s on 4 vCPUs (Intel Xeon Platinum 8259CL).", "Together these used 29 vCPU-minutes."]}}